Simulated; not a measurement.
{"formula": "NbCrAlC", "space_group": "P6_3mc", "property": "magnetic ground state among collinear orders", "method": {"name": "r²SCAN", "program": "dft", "known_error": "On metals of V to Ni other than oxides and halides in our tests, it told rightly whether a magnet has a net moment or is an antiferromagnet in 82 of 96, made strong magnets' net moments 14% too large on average, and gave moments to 13 of 22 that have no magnetic order. Its competing phases and elements may have used any of our builds. Put on one zero, their energies agreed within 0.13 meV per atom in nine of ten, but about one magnetic run in fifty ended in another state."}, "notes": ["The moments are spins alone, and a site's is that within a sphere whose radius is about 0.4 of its atom's shortest bond.", "r²SCAN puts the magnetic metals Cr, Fe and Co too low in energy beside many of their compounds, so one that has been made can seem unstable, most of all where that element is among its competing phases.", "Plain r²SCAN's moments in the antiferromagnetic metals that we tested were about right where the measured ones are large, but 1 to 2 μB too high where those are about 2 μB or less. Plain r²SCAN also gives moments, small or large, to many metals that have no magnetic order."], "caution": "Some of these results are doubtful; see the notes after them.", "structure": {"cell": {"a": 3.013, "c": 13.493}, "sites": [["Nb", "2b", "1/3", "2/3", 0], ["Cr", "2b", "1/3", "2/3", 0.3278], ["Al", "2b", "1/3", "2/3", 0.6688], ["C", "2a", 0, 0, 0.4009]], "relaxed_in": "r²SCAN", "starting_structure": "a calculated one from the Open Quantum Materials Database"}, "values": {"magnetic_order": "antiferromagnetic", "kind_of_order_is_decided_in_this_method": true, "net_moment_μB_per_formula_unit": 0.0, "site_moments_μB": {"Nb": [0.09, -0.09, 0.0], "Cr": [1.79, -1.79, 1.74, -1.74], "C": [0.13, -0.13, 0.04, -0.04]}, "list_of_orders": [{"order": "the ground state's order (spins opposed in 1/3 of the Cr–Cr pairs at 3.02 Å, 2/3 at 5.24 Å and 1/6 at 6.98 Å)", "energy_meV_per_magnetic_atom": -3.1}, {"order": "parallel spins", "energy_meV_per_magnetic_atom": 0}, {"order": "spins opposed in none of the Cr–Cr pairs at 3.02 Å, none at 5.24 Å and half at 6.98 Å", "energy_meV_per_magnetic_atom": 4.1}, {"order": "spins opposed in none of the Cr–Cr pairs at 3.02 Å, none at 5.24 Å and all at 6.98 Å", "energy_meV_per_magnetic_atom": 18.8}]}, "ground_state": {"method": "r²SCAN", "program": "dft", "energy_above_hull_meV_per_atom": 135}, "notes_on_the_results": {"notes": ["By their coarse meshes of k-points, the list's energies can be several meV off.", "Spins are opposed in 1/3 of the Cr–Cr pairs at 3.01 Å.", "This is the lowest state found from 14 collinear starts. The list's distances and energies, per Cr, are from rougher runs with fewer k-points, on the structure relaxed from parallel spins. With the two compared states relaxed and with the full k-points, this state lies 16.9 meV per Cr below parallel spins. The list leaves out further states, from +26 up.", "By our own fit to the orders' energies, the couplings compete. So a non-collinear order, which this search leaves out, is likely to be lower.", "In its magnetic order, a distortion shifts atoms by up to 0.03 Å, which is averaged out in the structure that is given."]}}